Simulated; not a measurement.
{"property": "XPS core-level shifts at a defect", "host": "4H-SiC", "formula": "SiC", "space_group": "P6_3mc", "defect": "N on a site of C next to a vacancy of Si", "symbol": "N_C–v_Si(-3)", "charge": -3, "series": ["Core-level shifts of N in 4H-SiC", "Core-level shifts of the host's atoms around a guest on a site of C next to a vacancy of Si in 4H-SiC"], "method": "Every value is calculated by DFT, and not measured, in the plane-wave PAW program VASP 6.6.1. The cell has 160 sites, on a lattice from r²SCAN in our DFT code, with one mean-value k-point, a cutoff of 410 eV and the PAW files C, N and Si_GW. The start is the lowest state of this charge in an earlier search of many sites, shapes and spins, in r²SCAN and HSE06. Its relaxation is in the meta-GGA r²SCAN, as a closed shell. That state's bonds, charges and core levels are used to choose at most three atoms, within 5.5 Å of the defect. On that structure, r²SCAN, the screened hybrid HSE06 and the GGA PBEsol give each one's binding energy as the difference of two total energies (ΔSCF), without and with a whole core hole. Its electron leaves the cell, the valence electrons relax, and the atoms and the other core electrons are held. The hole has no spin, and there is no spin–orbit coupling. Such an energy holds a constant of the PAW file, so only its shift is given, from a reference in the same supercell. Our own code aligns each cell with the perfect one by its far atoms' core levels, and takes out the potential of a charged defect's images, as Kumagai and Oba's point charges (Phys. Rev. B 89, 195205) in the crystal's calculated static permittivity. Bader charges are from critic2, with the smooth valence density summed in the whole density's basins, so they can differ from all-electron ones. The warm-ups start from neutral atoms' density, which in a charged cell draws a harmless warning from VASP's mixer (BRMIX).", "definitions": "A positive shift is to a higher binding energy. It's that between two peaks of one sample, with one Fermi level, in the limit of few defects. A defect that moves the Fermi level also moves all the peaks together, which isn't counted. A charged defect's own potential is counted, with no screening by free carriers or by a nearby defect of the other sign. The initial-state part is from the Kohn–Sham core level in the ground state, and the screening part is the rest, which is negative where the electrons screen the hole better than at the reference. The final state is the one that an SCF with a closed shell reached, and there are no satellites, widths or intensities. Few atoms lie beside a dilute defect, so a shift doesn't show that its peak could be seen. A small v is a vacancy.", "lab_check": "This method missed its lab check, whose mark was a mean miss of 25%. On 36 shifts of a host's atom with one or two known bonds changed, r²SCAN's mean miss was 0.63 eV, or 56% of the measured shifts' mean size (59% in HSE06 and 52% in PBEsol). Of the 34 that were measured at 0.3 eV or more, it gave 33 the right sign and 1 almost no shift, but it gave the smaller shift of Si–H in silicon the wrong sign. All are lines of O, C, Si, Ge or As, so no metal's line was checked, and none was measured at a lone defect in a bulk crystal. They are of the same bond at a surface, at an interface or in a film, where its strain, screening and charge differ. Our shift was too large in 13 of the 14 where our defect was charged (mostly O–H), and too small in 15 of the 22 where it was neutral. On 6 shifts between two forms of a guest, mostly in heavily doped or implanted samples, r²SCAN's mean miss was 2.55 eV (89%), with every sign right. Most of that miss is from two shifts in SiO₂ between forms of opposite charge, which it made about 2.5 times too large.", "known_error": "In our tests in r²SCAN, a cell about twice as large moved 35 shifts at 16 charged defects by a mean 0.02 eV (1.5% of their mean size) and at most 0.08, and 12 shifts at 6 neutral ones by a mean 0.04 eV (6%) and at most 0.15, at a deep defect in silicon. A cutoff of 600 eV with harder PAW files for the light elements moved 20 shifts by a mean 0.01 eV (0.7%). Like atoms' core levels in the perfect cells differ by up to 0.04 eV, and mostly by under 0.01, so a shift of under 0.1 eV means little. Searching 61 defects again, with three times the random moves, found a lower state at 7 of their 183 stable charges (4%).", "notes": ["In our tests on a few gas molecules, the frozen core of this PAW file for Si made Si 2p shifts about 10% larger than all-electron ΔSCF's in PySCF with bonds to F or Cl, and about 20% with bonds to O."], "lines": [{"line": "N 1s", "atom": "N1", "which": "the defect's own N", "neighbours_in_r²SCAN": "3 Si at 1.76 Å", "Bader_charge_in_r²SCAN_e": -2.28, "against": "the line of N_C(+1) in the same crystal", "shift_eV": {"r²SCAN": -3.1, "HSE06": -3.15, "PBEsol": -2.99}, "agreement_between_methods": "The three methods agree on the sign. They span 0.16 eV, or 5% of their mean size.", "parts_in_r²SCAN_eV": {"initial_state": -3.41, "screening": 0.31}, "alignment_and_images_included_in_r²SCAN_eV": -1.45, "reference_sites_in_r²SCAN": [{"neighbours": "4 Si at 1.91 to 1.92 Å", "Bader_charge_e": -2.29}]}, {"line": "Si 2p", "atom": "Si3", "which": "the Si whose bonds the defect changes most, or one of several such, which is on or near a site of its own, 1.8 Å from the nearest part of the defect", "neighbours_in_r²SCAN": "1 N at 1.76 Å and 3 C at 1.88 to 1.90 Å", "Bader_charge_in_r²SCAN_e": 2.81, "against": "the line of Si on the same kind of site in the perfect crystal", "shift_eV": {"r²SCAN": -0.66, "HSE06": -0.67, "PBEsol": -0.68}, "shift_from_the_mean_line_of_all_its_sites_eV": {"r²SCAN": -0.64, "HSE06": -0.65, "PBEsol": -0.66}, "agreement_between_methods": "The three methods agree on the sign. They span 0.02 eV, or 3% of their mean size.", "parts_in_r²SCAN_eV": {"initial_state": -0.75, "screening": 0.09}, "alignment_and_images_included_in_r²SCAN_eV": -1.09, "reference_sites_in_r²SCAN": [{"share": 0.5, "neighbours": "4 C at 1.88 to 1.89 Å", "Bader_charge_e": 2.74, "shift_from_the_mean_eV": -0.02}, {"is_this_atom's": true, "share": 0.5, "neighbours": "4 C at 1.89 to 1.90 Å", "Bader_charge_e": 2.73, "shift_from_the_mean_eV": 0.02}]}, {"line": "C 1s", "atom": "C6", "which": "the C whose bonds the defect changes most, or one of several such, which is on or near a site of its own, 2.1 Å from the nearest part of the defect", "neighbours_in_r²SCAN": "3 Si at 1.77 to 1.78 Å", "Bader_charge_in_r²SCAN_e": -2.65, "against": "the line of C on the same kind of site in the perfect crystal", "shift_eV": {"r²SCAN": -3.02, "HSE06": -3.07, "PBEsol": -2.87}, "shift_from_the_mean_line_of_all_its_sites_eV": {"r²SCAN": -3.04, "HSE06": -3.1, "PBEsol": -2.89}, "agreement_between_methods": "The three methods agree on the sign. They span 0.20 eV, or 7% of their mean size.", "parts_in_r²SCAN_eV": {"initial_state": -2.87, "screening": -0.15}, "alignment_and_images_included_in_r²SCAN_eV": -1.07, "reference_sites_in_r²SCAN": [{"is_this_atom's": true, "share": 0.5, "neighbours": "4 Si at 1.88 to 1.90 Å", "Bader_charge_e": -2.73, "shift_from_the_mean_eV": -0.03}, {"share": 0.5, "neighbours": "4 Si at 1.89 Å", "Bader_charge_e": -2.73, "shift_from_the_mean_eV": 0.03}]}], "structure_in_r²SCAN": {"shape": "One N lies 0.30 Å from a 4-fold site of C, with 3 Si at 1.76 Å. A 4-fold site of Si is empty, 2.18 Å from the N. The empty site of Si is of kind 1 of 2, which has 4 C at 1.88 to 1.89 Å in the perfect crystal. The site of C that holds N is of kind 1 of 2, which has 4 Si at 1.88 to 1.90 Å in the perfect crystal.", "largest_force_eV_per_Å": 0.02, "triplet_above_the_closed_shell_at_this_structure_and_k_point_eV": 1.55, "nearest_and_most_shifted_atoms": {"columns": "atom, x, y and z (Å from the defect's middle), Bader charge (e), and initial-state shift (eV; C 1s, N 1s and Si 2p) from its own site in the perfect crystal, or for one of the defect's own atoms from its reference", "rows": ["N1 -0.001 -1.026 -0.368 -2.28 -3.41", "Si2 -1.497 -1.630 0.337 +2.81 -0.69", "Si3 0.002 -0.757 -2.110 +2.81 -0.75", "Si4 1.499 -1.624 0.338 +2.81 -0.71", "C5 0.002 1.028 2.422 -2.63 -2.70", "C6 -1.694 1.999 -0.326 -2.65 -2.87", "C7 1.703 2.006 -0.326 -2.64 -2.85", "C8 1.550 -3.417 -0.251 -2.75 -0.96", "C9 -1.540 -3.432 -0.249 -2.74 -0.93", "C10 -1.535 -1.642 -2.778 -2.75 -0.85", "C11 1.538 -1.640 -2.779 -2.75 -0.86", "Si12 -1.531 3.636 0.347 +2.75 -1.52", "Si13 -1.495 0.171 2.862 +2.73 -1.46", "Si14 -3.031 1.058 0.349 +2.75 -1.52", "Si15 1.497 0.172 2.865 +2.73 -1.47", "Si16 1.539 3.641 0.349 +2.75 -1.53", "Si17 3.036 1.060 0.352 +2.75 -1.53", "Si18 -1.544 1.916 -2.091 +2.73 -1.57", "Si19 1.549 1.917 -2.091 +2.73 -1.58"]}, "references": {"N_C(+1)": "One N lies on a 4-fold site of C, with 4 Si at 1.91 to 1.92 Å. The site of C that holds N is of kind 1 of 2, which has 4 Si at 1.88 to 1.90 Å in the perfect crystal."}, "primitive_cell_Å": ["3.0779 0.0000 0.0000", "-1.5390 2.6655 0.0000", "0.0000 0.0000 10.0772"], "supercell_matrix": [[0, 4, 0], [2, -1, -1], [-5, -2, 0]], "nearest_image_Å": 12.3}, "run_times": ["r²SCAN relaxation in VASP, with core levels and a triplet's single point, 2 runs (159 to 160 atoms): 338 to 880 s each on 16 vCPUs (AMD EPYC).", "r²SCAN relaxation of the perfect cell in VASP, with core levels and Bader charges (160 atoms): 369 s on 16 vCPUs (AMD EPYC).", "r²SCAN single point in VASP, and its Bader charges in critic2, 3 runs (159 to 160 atoms): 228 to 254 s each on 16 vCPUs (AMD EPYC).", "r²SCAN single points without a core hole and with each, in VASP, from a semilocal warm-up, 4 runs (159 to 160 atoms): 234 to 935 s each on 16 vCPUs (AMD EPYC, Intel Xeon).", "HSE06 single point without a core hole, in VASP, from a semilocal warm-up, 3 runs (159 to 160 atoms): 505 to 729 s each on 16 vCPUs (AMD EPYC).", "HSE06 single point with a core hole, in VASP, from a semilocal warm-up, 8 runs (159 to 160 atoms): 397 to 755 s each on 16 vCPUs (AMD EPYC).", "PBEsol single points without a core hole and with each, in VASP, from a semilocal warm-up, 4 runs (159 to 160 atoms): 180 to 253 s each on 16 vCPUs (AMD EPYC).", "PBEsol single point without a core hole, in VASP, from a semilocal warm-up (160 atoms): 72 s on 16 vCPUs (AMD EPYC)."]}